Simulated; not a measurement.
{"formula": "HgCd(SeCN)4", "space_group": "I-4", "property": "spin–orbit splittings at the band edges", "method": {"name": "r²SCAN with spin–orbit coupling", "program": "dft", "known_error": "In our tests on 11 semiconductors with no atom heavier than tellurium, r²SCAN's split-off energies were typically 5% under the measured ones (in Carrier and Wei, arXiv:cond-mat/0403409), while its gaps are usually too narrow, and its spin splittings have had only one test against measurement (Sakano et al., arXiv:1205.3005)."}, "notes": ["The bands, and so the gap, were made self-consistent with spin–orbit coupling, with no atom moved.", "Coordinates of k are in the reciprocal axes of the conventional cell.", "The remaining notes are on the crystal's structure and ground state.", "The gap in r²SCAN is typically 20 to 30% too narrow, by our tests."], "values": {"r²SCAN_gap_without_the_coupling_eV": 2.59, "r²SCAN_gap_with_the_coupling_eV": 2.57, "valence_top_at": "near k = (0.23, 0, 0.35)", "conduction_bottom_at": "Γ", "valence_spin_splitting_meV": 19, "conduction_spin_splitting_meV": 0, "conduction_spin_splitting_coefficient_α_eV_Å": "under 0.05"}, "structure": {"cell": {"a": 11.777, "c": 4.634}, "sites": [["Hg", "2a", 0, 0, 0], ["Cd", "2c", 0, 0.5, 0.25], ["C", "8g", 0.0777, 0.272, 0.872], ["N", "8g", 0.0488, 0.354, 0.9908], ["Se", "8g", 0.1239, 0.1476, 0.6812]], "relaxed_in": "r²SCAN", "starting_structure": "a calculated one from the Materials Project"}, "ground_state": {"method": "r²SCAN", "program": "dft", "energy_above_hull_meV_per_atom": 392, "magnetic_order": "none"}, "notes_on_the_results": {"notes": ["Without the coupling, neither edge is a threefold level that lies clear of the other bands, so no split-off energy is given.", "Spins at the valence edge: the band's two branches lie 19 meV apart. The edge is a valley away from the k-points at which time reversal makes them meet, so it has no linear coefficient. Of such points the band comes nearest to the edge at the zone-boundary point k = (0.5, 0, 0.5), 13 meV lower, near which its branches part by 2αk, with α of 0.07 eV Å roughly along [0 0 1], under 0.05 roughly along [1 −2 1], and next to nothing at right angles to both.", "Spins at the conduction edge: the band's two branches lie within 1 meV of each other. Near Γ they have no splitting that is linear in k, or one with a coefficient under 0.05 eV Å. The fit gives about 0.030, which is too small to be resolved here."]}, "run_times": {"this_property": ["r²SCAN+SOC single point with band energies (14 atoms, 45 k-points, with a search for the band edges over many further k-points): 37 s on 16 vCPUs (AMD EPYC)."]}}